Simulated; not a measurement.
{"formula": "BaSr(SeO3)2", "space_group": "R-3", "property": "orbital make-up of the electronic states", "method": {"name": "r²SCAN, with Löwdin's projections of the states", "program": "our DFT code", "known_error": "In our tests on 61 crystals, our DFT code and VASP agreed within 0.05 eV on a centre and 1 point on a share nine times in ten, but another choice of orbitals often changes a share by 10 to 60% of itself, and typically moves a centre by 0.1 eV, or by 0.3 for an early metal's d and 0.7 for a metal's p."}, "notes": ["Our DFT code projects the states on free atoms' orbitals, made orthogonal by Löwdin's method, and our own script averages over energy, so counts and shares are approximate.", "A shell's centre is the mean energy of the middle 80% of its filled states, over all its element's atoms, and its marks are the means around their 10% and 90% points. Its count includes its share of the bonds, so a formally empty shell has one too.", "What a shell has below the lowest energy that is counted, as in the 2s bands of N, O and F, is left out, so its count can be short.", "Energies are from the valence-band top, and states are counted down to −12 eV, or −17 for Ba 5p. A shell may have gaps between its marks, so its centre is a mean and needn't be a level. Weight in a distant band can pull a mark far out, and the centre too.", "The shares of the highest filled and the lowest empty state are means over any states that are degenerate with them. Those within 0.3 eV can differ, since a flatter band nearby can outweigh that state.", "The rest of the states lies in shells that aren't named, such as most elements' outer s, or in no orbital, as between the atoms. Most metals' empty p shells aren't projected on, so their neighbours' counts and shares take in part of that weight.", "The empty d shells of Ba and Sr are projected on for the shares, and not for the counts.", "The d shells of Ba and Sr are wide enough to take in part of the neighbours' states, so their weight in the filled states can be too high.", "These states are calculated without spin–orbit coupling, which would split Ba 5p and Se 4p.", "The remaining notes are on the crystal's structure and ground state.", "The gap in r²SCAN is typically 20 to 30% too narrow, by our tests."], "values": {"filled_shells": {"Ba 5p": {"electrons_per_atom": 6.0, "centre_eV": -11.22, "lower_mark_eV": -11.6, "upper_mark_eV": -10.1}, "Se 4p": {"electrons_per_atom": 2.2, "centre_eV": -4.97, "lower_mark_eV": -6.2, "upper_mark_eV": -1.7}, "O 2p": {"electrons_per_atom": 5.0, "centre_eV": -2.64, "lower_mark_eV": -5.8, "upper_mark_eV": -0.9}}, "shares_within_0.3_eV_of_the_valence_band_top_percent": {"O 2p": 74, "Se 4p": 10, "Ba 5d": 2, "the rest": 14}, "shares_within_0.3_eV_of_the_conduction_band_bottom_percent": {"Se 4p": 36, "O 2p": 22, "Ba 5d": 18, "Sr 4d": 2, "the rest": 22}, "shares_of_the_highest_filled_state_percent": {"O 2p": 75, "Se 4p": 9, "the rest": 16}, "shares_of_the_lowest_empty_state_percent": {"Se 4p": 35, "O 2p": 24, "Ba 5d": 19, "Sr 4d": 2, "the rest": 20}}, "structure": {"cell": {"a": 5.862, "c": 18.12}, "sites": [["Ba", "3a", 0, 0, 0], ["Sr", "3b", 0, 0, 0.5], ["Se", "6c", 0, 0, 0.2084], ["O", "18f", 0.034, 0.2795, 0.2475]], "relaxed_in": "r²SCAN", "starting_structure": "a calculated one from the Alexandria database"}, "ground_state": {"method": "r²SCAN", "program": "our DFT code", "energy_above_hull_meV_per_atom": 95, "magnetic_order": "none"}, "notes_on_the_results": {"notes": ["The highest energy at which Ba 5p holds most of the states is −11.16 eV, and the next band begins 0.50 eV above that."]}, "run_times": {"this_property": ["Our DFT code, r²SCAN single point with density of states, 2 runs (10 atoms, 5×5×5 k-mesh, 12×12×12 k-mesh for the density of states): 17 to 18 s each on 16 vCPUs (AMD EPYC).", "Of these, the runs added for the analysis of the shells (methods run: r²SCAN) used 4.5 vCPU-minutes.", "Of these, the runs added for the analysis of the band edges (methods run: r²SCAN) used 4.8 vCPU-minutes.", "A calculation may also rest on runs that weren't added for it."]}}